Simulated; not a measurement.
{"material": "amorphous SiO₂/largely crystalline HfO₂ with an oxide layer of 50% Hg and 50% Lu", "family": "dipole layers between amorphous silica and largely crystalline hafnia", "design": {"dopant": "Lu", "codopant": "Hg", "share": 50}, "added_cations_1e14_per_cm2": {"Hg": 3.63, "Lu": 3.63}, "method": "Learned potentials made this structure. NEP89 quenched the two films, and PET-MAD relaxed them, and then, with every mass set to 25 u, melted the middle of the stack at 5000 K, held it at 3200 K for 4.5 ps, cooled it to 1400 K in 9 ps and then to 100 K, and relaxed it. r²SCAN at 500 eV (PAW, Γ point, dipole correction) then relaxed it for up to 12 steps, towards 0.12 eV/Å. Atoms tagged 0 stayed where the potentials put them, and those tagged 2 moved as one body. The undoped stacks' and crystalline oxides' values were calculated beforehand in the DFT code, with the same PAW files. A threshold shift is the vacuum step of a blank, which is the same stack with a layer of HfO₂, less this stack's.", "check_against_measurements": "This method missed its check: for six elements, differences between mean shifts were 0.32 V off, where 0.25 was allowed and predicting no change gives 0.44. That supports a large change's direction, and not its size. The other quantities are unchecked. No measured shift was compared for Hg. No measured shift was compared for Lu.", "limits": "There is no silicon channel, gate metal or fixed charge, and the layer was put at the interface by hand. The potentials have no explicit long-range electrostatics. PET-MAD's energies favour large dipoles more than r²SCAN's do, so it probably exaggerates differences between layers. The slab's free faces can set its gap. The melt's height is fixed by an assumed volume for each oxide, which the added thickness mostly repeats.", "note": "This is one small glass. Its step scatters from glass to glass by 0.6 to 1.2 V, depending on the layer, so only the mean of many is a prediction. A state's shares are as the DFT code divides it among the atoms, and another division would give other shares.", "zero_of_the_shifts": "The blank only adds HfO₂ to HfO₂, which should shift nothing, yet its vacuum step lies 0.26 ± 0.05 V from that of the stack with no layer, for an unknown cause. So the zero of these shifts is unsure by about that much, and those from the blank were mostly more negative than the measured ones.", "r2SCAN": {"vacuum_step_hafnia_less_silica_eV": -1.527, "slab_gap_eV": 1.583, "highest_filled_state_shares": {"Si": 0.0, "O": 0.93, "Hf": 0.04, "Lu": 0.02, "Hg": 0.01}, "lowest_empty_state_shares": {"Si": 0.04, "O": 0.46, "Hf": 0.01, "Lu": 0.01, "Hg": 0.49}, "threshold_shift_V": -0.268, "largest_force_left_eV_per_angstrom": 8.421, "dopants": {"Hg": {"effective_coordination_number": 1.69, "oxygen_bond_angstrom": 2.076, "share_of_its_oxygens_on_Si": 0.86, "share_of_its_oxygens_on_Hf": 0.14}, "Lu": {"effective_coordination_number": 5.54, "oxygen_bond_angstrom": 2.233, "share_of_its_oxygens_on_Si": 0.44, "share_of_its_oxygens_on_Hf": 0.68}}, "Si_O_Si_bridges": 42, "oxygens_on_one_Si": 12, "O_O_bonds": 1}, "structure_from_the_learned_potentials": {"cell_angstrom": [10.5, 10.5, 29.0], "elements": "Si O O Si O O Si O O O O O O O O O O O Si Si O Si O O O O Si Si O O Si O O Si Si O Si O Si Si O O O O Si Si O O O O O O O Si Si O O O Si Si Si O O Si O O O Si O O O Si O O O O Hf O O O O Hf O O O O Hf O O O O O O Hf O Hf O O Hf O O O O Hf Hf Hf Hf Hf O Hf Hf Hf Hf O Hf Hf Hf O Hf O O O O Hf O Hf O O O O O O O O O O Hf O O Hf O Hf O O O Lu O Hg Lu Lu O Lu O O O O Hg Hg O O Hg O", "tags": "001001101000110110010000100110111011001001111000011011011100100101110101111211211112112222121222212212221121211121221122111221112212122211222112111111111111111111", "positions_angstrom": [[9.808, 4.388, 6.085], [6.827, 3.411, 7.879], [9.19, 6.502, 12.122], [0.954, 9.727, 6.533], [6.502, 7.398, 5.537], [4.838, 6.849, 10.046], [3.008, 4.518, 9.298], [2.878, 5.903, 8.441], [8.629, 7.586, 9.857], [0.759, 0.532, 5.547], [5.803, 4.938, 6.089], [9.678, 7.114, 7.541], [6.564, 7.889, 14.152], [4.071, 1.373, 11.81], [9.866, 4.404, 7.7], [3.048, 8.42, 9.072], [8.78, 1.761, 11.727], [4.779, 7.23, 7.374], [6.358, 0.833, 6.521], [8.256, 0.345, 11.172], [8.28, 4.0, 5.691], [10.03, 7.358, 5.977], [0.396, 3.266, 5.592], [7.738, 0.859, 7.419], [8.747, 4.122, 12.876], [0.888, 8.255, 5.851], [6.811, 3.658, 6.283], [9.916, 7.062, 10.774], [3.42, 9.438, 11.418], [4.859, 0.7, 7.237], [10.485, 4.444, 9.199], [4.66, 10.193, 13.71], [6.618, 0.327, 11.554], [3.263, 0.778, 7.671], [5.83, 3.484, 9.158], [3.516, 4.797, 10.822], [3.914, 7.117, 8.717], [10.159, 9.804, 7.555], [5.651, 1.71, 11.55], [6.037, 6.415, 6.732], [4.265, 3.652, 8.698], [0.575, 3.071, 12.232], [6.152, 4.676, 10.189], [1.53, 3.814, 9.216], [5.009, 5.528, 11.025], [0.844, 1.93, 6.398], [7.196, 6.24, 7.891], [6.655, 10.052, 5.54], [10.175, 5.834, 5.411], [1.224, 10.284, 10.095], [0.086, 5.898, 9.845], [2.39, 1.992, 6.961], [0.626, 7.97, 11.214], [2.748, 9.721, 9.972], [7.415, 8.677, 5.934], [8.704, 9.617, 12.11], [9.493, 3.623, 10.189], [3.406, 0.586, 9.262], [9.21, 0.554, 8.066], [8.287, 7.394, 8.309], [9.528, 3.164, 11.769], [6.299, 2.237, 5.676], [8.869, 8.301, 5.29], [3.543, 0.037, 12.628], [10.222, 1.77, 7.597], [8.242, 5.929, 14.535], [5.936, 2.125, 10.005], [7.096, 6.94, 15.313], [7.6, 8.695, 7.576], [8.816, 0.319, 9.632], [2.43, 9.941, 7.201], [9.383, 5.59, 13.427], [6.026, 7.655, 19.046], [6.38, 0.429, 20.05], [6.352, 5.332, 20.083], [6.333, 8.98, 23.699], [6.342, 4.26, 17.426], [0.332, 5.425, 14.055], [2.835, 8.982, 23.701], [9.781, 5.603, 19.936], [2.934, 2.581, 19.607], [8.23, 1.382, 16.008], [7.536, 7.886, 16.526], [4.579, 6.577, 21.697], [0.422, 7.905, 18.167], [8.206, 0.932, 14.201], [4.578, 2.579, 23.273], [9.831, 6.541, 23.658], [1.081, 9.301, 21.888], [2.831, 3.728, 23.71], [4.701, 0.024, 17.935], [6.329, 1.286, 23.644], [1.059, 2.759, 17.95], [2.832, 10.416, 22.168], [1.074, 1.331, 21.688], [6.333, 10.417, 22.171], [4.577, 1.326, 21.687], [9.88, 0.142, 19.972], [9.832, 10.421, 22.174], [9.833, 8.984, 23.706], [4.526, 5.185, 17.958], [4.582, 9.299, 21.882], [8.082, 1.33, 21.692], [4.583, 7.833, 23.278], [1.248, 6.629, 19.41], [7.917, 6.621, 19.462], [1.079, 2.579, 23.278], [9.772, 3.988, 18.167], [6.326, 3.728, 23.701], [1.171, 1.457, 19.581], [8.19, 1.475, 19.611], [9.958, 9.589, 18.038], [8.084, 7.833, 23.278], [2.8, 0.142, 20.137], [6.33, 5.168, 22.177], [2.83, 5.168, 22.183], [4.466, 1.154, 19.564], [6.374, 0.211, 15.942], [1.082, 7.835, 23.283], [9.829, 1.288, 23.648], [7.718, 3.006, 18.438], [2.815, 5.221, 20.07], [8.107, 5.375, 17.851], [9.831, 5.171, 22.184], [8.085, 6.579, 21.696], [2.85, 3.912, 18.098], [5.072, 2.585, 18.146], [9.546, 2.926, 16.413], [8.082, 4.053, 21.891], [8.085, 9.302, 21.885], [1.16, 0.237, 18.018], [2.832, 6.54, 23.654], [9.884, 2.704, 19.751], [2.827, 1.286, 23.639], [1.08, 4.054, 21.896], [6.334, 6.537, 23.648], [4.738, 1.401, 16.42], [8.454, 8.473, 19.0], [4.577, 4.05, 21.886], [8.079, 2.582, 23.278], [9.829, 3.73, 23.71], [4.508, 6.49, 19.553], [1.16, 5.189, 17.981], [1.077, 6.582, 21.7], [5.437, 5.577, 12.546], [6.789, 9.906, 13.747], [2.962, 7.646, 19.245], [2.803, 9.001, 15.361], [6.618, 9.299, 17.839], [6.54, 4.338, 13.857], [6.403, 2.956, 15.841], [1.147, 1.496, 16.229], [3.026, 0.476, 15.86], [2.04, 0.24, 13.266], [6.17, 5.627, 15.755], [6.098, 2.681, 12.714], [1.269, 1.624, 10.988], [1.676, 6.828, 14.688], [3.163, 2.923, 16.379], [8.155, 0.36, 17.94], [0.346, 9.652, 12.539], [9.925, 0.081, 16.173]]}, "structure_after_r2SCAN": {"cell_angstrom": [10.5, 10.5, 29.0], "elements": "Si O O Si O O Si O O O O O O O O O O O Si Si O Si O O O O Si Si O O Si O O Si Si O Si O Si Si O O O O Si Si O O O O O O O Si Si O O O Si Si Si O O Si O O O Si O O O Si O O O O Hf O O O O Hf O O O O Hf O O O O O O Hf O Hf O O Hf O O O O Hf Hf Hf Hf Hf O Hf Hf Hf Hf O Hf Hf Hf O Hf O O O O Hf O Hf O O O O O O O O O O Hf O O Hf O Hf O O O Lu O Hg Lu Lu O Lu O O O O Hg Hg O O Hg O", "tags": "001001101000110110010000100110111011001001111000011011011100100101110101111211211112112222121222212212221121211121221122111221112212122211222112111111111111111111", "positions_angstrom": [[9.808, 4.388, 6.085], [6.827, 3.411, 7.879], [9.273, 6.427, 12.056], [0.954, 9.727, 6.533], [6.502, 7.398, 5.537], [4.865, 6.843, 10.026], [3.003, 4.514, 9.286], [2.878, 5.903, 8.441], [8.65, 7.566, 9.858], [0.759, 0.532, 5.547], [5.803, 4.938, 6.089], [9.678, 7.114, 7.541], [6.589, 7.826, 14.143], [4.042, 1.506, 11.785], [9.866, 4.404, 7.7], [3.107, 8.436, 9.145], [8.688, 1.676, 11.817], [4.779, 7.23, 7.374], [6.358, 0.833, 6.521], [8.197, 0.298, 11.117], [8.28, 4.0, 5.691], [10.03, 7.358, 5.977], [0.396, 3.266, 5.592], [7.738, 0.859, 7.419], [8.769, 4.06, 12.767], [0.888, 8.255, 5.851], [6.811, 3.658, 6.283], [9.956, 7.025, 10.716], [3.41, 9.574, 11.516], [4.859, 0.7, 7.237], [10.5, 4.394, 9.175], [4.693, 10.609, 13.847], [6.541, 0.285, 11.498], [3.263, 0.778, 7.671], [5.828, 3.483, 9.139], [3.506, 4.804, 10.811], [3.914, 7.117, 8.717], [10.159, 9.804, 7.555], [5.636, 1.713, 11.489], [6.037, 6.415, 6.732], [4.265, 3.652, 8.698], [0.541, 2.931, 12.174], [6.147, 4.649, 10.206], [1.544, 3.775, 9.2], [4.993, 5.529, 10.99], [0.844, 1.93, 6.398], [7.196, 6.24, 7.891], [6.655, 10.052, 5.54], [10.175, 5.834, 5.411], [1.272, 10.265, 9.987], [0.117, 5.841, 9.829], [2.39, 1.992, 6.961], [0.668, 7.941, 11.146], [2.806, 9.759, 9.993], [7.415, 8.677, 5.934], [8.593, 9.588, 12.087], [9.497, 3.517, 10.131], [3.471, 0.594, 9.267], [9.21, 0.554, 8.066], [8.287, 7.394, 8.309], [9.512, 3.047, 11.69], [6.299, 2.237, 5.676], [8.869, 8.301, 5.29], [3.521, 0.226, 12.68], [10.222, 1.77, 7.597], [8.492, 5.926, 14.408], [5.961, 2.106, 9.961], [7.387, 6.882, 15.161], [7.6, 8.695, 7.576], [8.837, 0.328, 9.636], [2.43, 9.941, 7.201], [9.544, 5.454, 13.282], [6.157, 7.153, 18.362], [6.49, -0.05, 19.422], [6.473, 4.84, 19.416], [6.438, 8.517, 23.129], [6.456, 4.065, 17.125], [0.481, 5.129, 13.834], [2.94, 8.52, 23.131], [9.949, 5.145, 19.415], [2.984, 2.101, 19.081], [8.108, 1.529, 15.956], [8.093, 7.939, 16.208], [4.685, 6.115, 21.126], [0.378, 7.39, 17.735], [9.066, 0.35, 14.378], [4.683, 2.117, 22.703], [9.936, 6.078, 23.088], [1.187, 8.839, 21.318], [2.937, 3.265, 23.14], [4.793, -0.397, 17.336], [6.434, 0.824, 23.074], [1.231, 2.316, 17.387], [2.937, 9.954, 21.597], [1.179, 0.869, 21.118], [6.439, 9.955, 21.601], [4.683, 0.864, 21.117], [9.944, -0.305, 19.447], [9.938, 9.959, 21.604], [9.938, 8.522, 23.135], [4.564, 4.826, 17.414], [4.688, 8.837, 21.312], [8.187, 0.868, 21.121], [4.688, 7.371, 22.707], [1.371, 6.186, 18.93], [8.062, 6.227, 18.992], [1.184, 2.117, 22.708], [10.05, 3.686, 17.684], [6.432, 3.266, 23.13], [1.215, 0.883, 18.919], [8.383, 1.066, 19.123], [9.763, 8.94, 17.379], [8.19, 7.371, 22.708], [2.874, -0.342, 19.49], [6.435, 4.705, 21.607], [2.936, 4.706, 21.613], [4.515, 0.739, 18.978], [6.571, 0.199, 15.496], [1.188, 7.373, 22.713], [9.935, 0.826, 23.078], [7.795, 2.493, 17.782], [2.94, 4.804, 19.499], [8.334, 4.989, 17.409], [9.937, 4.708, 21.614], [8.19, 6.117, 21.126], [3.034, 3.399, 17.548], [5.004, 2.206, 17.518], [9.744, 2.749, 15.881], [8.188, 3.591, 21.32], [8.191, 8.84, 21.315], [0.773, -0.242, 17.259], [2.937, 6.078, 23.084], [10.017, 2.283, 19.167], [2.933, 0.824, 23.068], [1.186, 3.592, 21.326], [6.44, 6.075, 23.078], [4.595, 0.986, 15.725], [8.465, 8.131, 18.746], [4.682, 3.588, 21.315], [8.185, 2.119, 22.708], [9.934, 3.268, 23.14], [4.565, 6.115, 18.989], [1.323, 4.779, 17.434], [1.183, 6.12, 21.13], [5.422, 5.611, 12.515], [6.904, 9.763, 13.583], [3.036, 7.262, 18.672], [2.572, 8.586, 15.866], [6.637, 9.077, 17.585], [6.626, 4.36, 13.681], [6.666, 2.932, 15.441], [1.171, 1.349, 15.431], [2.834, 0.133, 15.887], [2.015, 0.438, 13.304], [6.422, 5.644, 15.67], [6.178, 2.645, 12.645], [1.194, 1.549, 10.86], [1.697, 6.443, 14.829], [3.229, 2.612, 15.66], [8.305, 0.033, 17.414], [0.421, 9.498, 12.427], [9.855, -0.079, 15.296]]}, "run_times": ["melt and quench of 2 cells with the learned potential PET-MAD, 64 runs (162 atoms): 2,402 to 5,779 s each on 4 vCPUs (AMD EPYC, Intel Xeon).", "r²SCAN relaxation, 122 runs (162 atoms): 155 to 1,559 s each on 16 vCPUs (AMD EPYC, Intel Xeon).", "HSE06 single point, 3 runs (162 atoms): 502 to 911 s each on 16 vCPUs (AMD EPYC, Intel Xeon)."]}